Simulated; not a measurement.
{"formula": "C13H13CuN3O3", "space_group": "P2_1", "property": "band gap and magnetic moments under pressure", "method": {"name": "r²SCAN+rVV10, from cells of slightly less and more volume with the shape and atoms relaxed, at 0 K", "program": "dft", "known_error": "In our tests of r²SCAN on nine mostly stiff crystals without moments, the gap's dE/d ln V was on average 1.0 eV from the measured one and its dE/dP 7 meV per GPa, though a soft crystal's error per GPa can be many times that, and those tests say nothing of a magnet's slopes."}, "notes": ["Its molecules, chains or layers are only weakly bound to one another, so the modulus, and any slope per GPa, is rough.", "The remaining notes are on the crystal's structure and ground state.", "r²SCAN makes azides too stable beside N₂. So an azide can seem stable though the real one would release energy by giving off N₂.", "r²SCAN binds monovalent Cu in oxides too weakly against divalent Cu and the metal, by about 0.1 eV for each Cu atom in our test against measurement. So it makes Cu₂O unstable against CuO and Cu, though the real one is stable.", "Without a U, the gap in r²SCAN+rVV10 of a compound with moments on an open d shell can be several times too narrow.", "r²SCAN+rVV10 can choose the wrong magnetic order, or give one to a crystal that really has none."], "caution": "The crystal's structure or ground state is in some doubt; see the notes after the results.", "structure": {"cell": {"a": 7.534, "b": 6.148, "c": 14.451, "beta": 104.49}, "sites": [["N", "2a", 0.0579, 0, 0.028], ["N", "2a", 0.1893, 0.9979, 0.0018], ["N", "2a", 0.3245, 0.9958, 0.9719], ["H", "2a", 0.0005, 0.7023, 0.7876], ["H", "2a", 0.0954, 0.6806, 0.6881], ["H", "2a", 0.1113, 0.6723, 0.5169], ["H", "2a", 0.1174, 0.834, 0.3616], ["H", "2a", 0.1534, 0.336, 0.7848], ["H", "2a", 0.1874, 0.3659, 0.6313], ["H", "2a", 0.1617, 0.4944, 0.9322], ["H", "2a", 0.2114, 0.8316, 0.7898], ["H", "2a", 0.2139, 0.8158, 0.2098], ["H", "2a", 0.3416, 0.0379, 0.5912], ["H", "2a", 0.3641, 0.4705, 0.7915], ["H", "2a", 0.4251, 0.0131, 0.4369], ["H", "2a", 0.4303, 0.1761, 0.2808], ["Cu", "2a", 0.494, 0.7397, 0.9974], ["C", "2a", 0.1291, 0.6865, 0.7661], ["C", "2a", 0.1784, 0.5274, 0.4994], ["C", "2a", 0.1857, 0.6905, 0.3438], ["C", "2a", 0.221, 0.3574, 0.5628], ["C", "2a", 0.2322, 0.4844, 0.8093], ["C", "2a", 0.2232, 0.5171, 0.4102], ["C", "2a", 0.2395, 0.6815, 0.2601], ["C", "2a", 0.3088, 0.1699, 0.5401], ["C", "2a", 0.314, 0.3278, 0.3873], ["C", "2a", 0.3289, 0.494, 0.2372], ["C", "2a", 0.3552, 0.1557, 0.4542], ["C", "2a", 0.3628, 0.3198, 0.2991], ["C", "2a", 0.3889, 0.4889, 0.1464], ["O", "2a", 0.2754, 0.4904, 0.9118], ["O", "2a", 0.4023, 0.6709, 0.1081], ["O", "2a", 0.4211, 0.3044, 0.1157]], "relaxed_in": "r²SCAN+rVV10", "starting_structure": "a measured one from the Crystallography Open Database"}, "values": {"gap_slope_with_pressure_meV_per_GPa": -134, "gap_slope_with_log_volume_eV": 1.64, "least_direct_gap_slope_with_log_volume_eV": 1.85, "log_moment_slope_with_log_volume": null, "hydrostatic_bulk_modulus_GPa": 12.2}, "ground_state": {"method": "r²SCAN+rVV10", "program": "dft", "energy_above_hull_meV_per_atom": 249, "band_gap_eV": 1.24, "magnetic_order": "ferromagnetic", "kind_of_order_is_decided_in_this_method": false}, "notes_on_the_results": {"notes": ["With 2% less and more volume (steps of 0.02 in ln V), and the shape and atoms relaxed, in the same magnetic order, the pressure changes by +0.26 and −0.23 GPa, which is a bulk modulus of 12.2 GPa. Each 1% of volume changes a by 0.37%, b by 0.36% and c by 0.16%, and the angles too.", "The r²SCAN+rVV10 gap changes by −34 meV when squeezed and by +32 meV when stretched, so dE/d ln V is 1.64 eV and dE/dP is −133.9 meV per GPa.", "The least direct gap changes by −37 meV when squeezed and by +38 meV when stretched, so its dE/d ln V is 1.85 eV and its dE/dP is −151.7 meV per GPa.", "The moments are too weak for a slope, at 0.035 μB per atom. From the squeezed cell to the stretched one, the integral of the spin density's size is 0.035, 0.035 and 0.035 μB per atom.", "The remaining notes are on the crystal's structure and ground state.", "Its volume ends 7% smaller than in the measured structure from which it began. The calculation leaves out thermal and zero-point expansion.", "The magnetic order is undecided, since the lowest states are too close to rank with confidence.", "The gap depends on the order: in r²SCAN+rVV10 and on the same k-points, another state, with opposed spins and no net moment, has a gap that is 0.13 eV wider."]}, "run_times": {"this_property": ["r²SCAN+rVV10 relaxation in a fixed cell, 9 runs (66 atoms, 60 k-points, spin-polarised): from 80 s (1 step) to 6.4 min (10 steps) on 16 vCPUs (AMD EPYC), summing to 37 min.", "r²SCAN+rVV10 single point with band energies, 3 runs (66 atoms, 60 k-points, bands at 28 k-points, spin-polarised): 79 to 87 s each on 16 vCPUs (AMD EPYC), summing to 4.2 min.", "Together these used 11 vCPU-hours."]}}